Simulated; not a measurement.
{"formula": "V4Mn2Ge3C3", "space_group": "C2/c", "property": "altermagnetism and spin splitting", "method": {"name": "r²SCAN", "program": "dft", "known_error": "Its classing of a given order agreed with a second analysis for all 137 antiferromagnets in our tests, so it is as sure as the calculated order and structure."}, "notes": ["In the calculated order, spins are opposed in all of the Mn–Mn pairs at 2.81 Å and in none at 3.87 Å. The real crystal's pattern can be another.", "The remaining notes are on the crystal's structure and ground state.", "r²SCAN can give a metal moments that are too large, or that the real one lacks, and can choose the wrong order."], "values": {"is_altermagnet": false, "largest_spin_moment_within_a_sphere_μB": 2.75, "best_other_order_less_best_altermagnet_meV_per_magnetic_atom": -53}, "structure": {"cell": {"a": 8.949, "b": 5.179, "c": 12.593, "beta": 103.76}, "sites": [["V", "8f", 0.1117, 0.0905, 0.086], ["V", "8f", 0.2255, 0.0805, 0.4136], ["Mn", "8f", 0.0506, 0.4179, 0.9081], ["Ge", "4e", 0, 0.9239, 0.25], ["Ge", "8f", 0.1697, 0.4147, 0.2508], ["C", "4c", 0.25, 0.25, 0], ["C", "8f", 0.0851, 0.2451, 0.4998]], "relaxed_in": "r²SCAN", "starting_structure": "a calculated one from the Open Quantum Materials Database"}, "ground_state": {"method": "r²SCAN", "program": "dft", "energy_above_hull_meV_per_atom": 85, "magnetic_order": "antiferromagnetic"}, "notes_on_the_results": {"notes": ["It isn't an altermagnet, since a translation takes one spin's atoms to the other's, which makes the two spins' bands the same at every k-point. Of the orders that were searched, the best altermagnet lies 53 meV per Mn higher. That compares the best order of each sort on the structure and k-points of the search's rougher runs, and so leaves out what each gains by relaxing."]}}